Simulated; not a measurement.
{"reaction": "SnMe3(SiMe3) → SnMe3 + SiMe3", "what": "Loss of SiMe3 from trimethyl(trimethylsilyl)tin as a radical, in the gas", "ligands": {"Me": "methyl", "SiMe3": "trimethylsilyl"}, "about": "Each species is calculated as one uncharged molecule in vacuum, in its lowest form found, whatever its form in a real solid, liquid or vapour. Molecules are chosen to fill series, and some have never been made.", "series": ["Loss of SiMe3 from MMe3(SiMe3) as a radical, in the gas", "Loss of X from SnMe3X as a radical, in the gas", "Loss of SiMe3 from Sn(SiMe3)Z3 as a radical, in the gas"], "method": {"program": "The DFT code, in Gaussian basis sets, with all electrons and scalar relativity (X2C).", "structures": "Shapes, conformers and spins were searched with the learned potential OrbMol-v2. The lowest few of each spin were then relaxed in PBE0-D3(BJ), which also gave the harmonic vibrations. That used x2c-TZVPPall on C and H, and the energies' basis on other atoms.", "energies": "Single points on those structures, each with a search for lower electronic states, in x2c-TZVPPall (quadruple zeta from K on) with added diffuse functions, and with no counterpoise correction. Open shells are unrestricted, and so is a singlet where that lowers it. Each species has the spin that is lowest in ωB97M-V, which is the main method. ωB97M(2) is a double hybrid.", "CCSD(T)": "On restricted Hartree–Fock orbitals, in x2c-TZVPPall, plus MP2's change on going to x2c-QZVPPall with added diffuse functions. Hf to Hg instead have cc-pwCVTZ-PP and cc-pwCVQZ-PP, with core potentials. The valence is correlated, with any shells just under it, and the rest is frozen. It isn't extrapolated to a complete basis.", "thermal_terms": "An ideal gas at 1 bar, of rigid rotors with PBE0-D3(BJ)'s unscaled harmonic vibrations. The entropy of modes under about 100 cm⁻¹ is damped by Grimme's formula. Only one conformer counts, so entropies and free energies of floppy molecules are rough. All the methods share these terms, and the spin–orbit shift.", "charges_and_bond_orders": "Intrinsic charges and spin populations come from the DFT code's own form of intrinsic atomic orbitals, and bond orders are Wiberg–Mayer indices in similar orbitals.", "spin_orbit_coupling": "Its shift is that of self-consistent two-component PBE0, in a triple-zeta basis with spin–orbit core potentials on heavy atoms. A light degenerate radical has its first-order lowering instead, and a free F, Cl or Br atom has its hydride's shift plus that lowering (an atom's from the DFT code's built-in PBE atom)."}, "check_against_measurements": "On 36 measured main-group bond enthalpies (nearly all to H, halogens or alkyls, and none of them to Ga or In), ωB97M-V is off by a mean of 10 kJ/mol (3.1%), and passes the marks that were set beforehand. Its changes between like molecules are 18% off, and 40 of the 40 clear ones have the right sign. The other methods' mean errors are PBE0-D3(BJ) 4.7% on 39, r²SCAN-D4 5.4% on 39, ωB97M(2) 3.3%, CCSD(T) 3.3% on 38. Cases that the two ωB97M functionals were probably fitted to don't count for those.", "check_of_the_search": "Of 139 random reactions that were searched again, with 2.5 times the effort and other random starts, 0 of 263 species and 2 of 32 saddles came out over 4 kJ/mol lower. The largest fall in a barrier was 41 kJ/mol (13%). The reaction enthalpies moved by a mean of 0.1 kJ/mol (0.04%). That leaves out 1 whose repeat hadn't ended.", "products_less_reactants": {"enthalpy_at_298_K_kJ_per_mol": {"ωB97M-V": 287.0, "PBE0-D3(BJ)": 275.3, "r²SCAN-D4": 260.2, "ωB97M(2)": 288.6, "CCSD(T)": 287.3}, "agreement": "The 5 values agree on its sign. They span 28 kJ/mol, or 10% of ωB97M-V's.", "its_parts_kJ_per_mol": {"ωB97M-V electronic energy": 294.9, "spin–orbit shift": -0.2, "PBE0-D3(BJ) zero-point energy": -7.0, "heating to 298 K": -0.6}, "PBE0-D3(BJ)_entropy_at_298_K_J_per_mol_K": 170, "ωB97M-V_Gibbs_energy_at_1_bar_kJ_per_mol": {"298 K": 236, "500 K": 200, "700 K": 164}, "D3(BJ)_dispersion's_part_of_PBE0's_value_kJ_per_mol": 16.2}, "the_broken_bond_in_PBE0-D3(BJ)": {"ligand": "SiMe3", "distances_Å": {"Sn–Si": 2.577}, "bond_order": 0.89, "relaxed_force_constant_N_per_m": 132, "ligand's_intrinsic_charge_e": 0.0, "ligand's_Bader_charge_e": -0.01, "electronic_energy_to_part_the_unrelaxed_fragments_kJ_per_mol": 283, "their_relaxation_afterwards_kJ_per_mol": {"the rest": -1, "the ligand": -1}}, "ceilings_on_the_rate": {"method": "A rough ceiling, as no path was searched: the equilibrium constant, times the rate at which the two products would rejoin if every collision of hard spheres 5 Å across did so, and at most kT/h. A barrier to rejoining, a change of spin or the need to line up makes the real rate lower, perhaps by powers of ten. It's the forward rate alone, in the high-pressure limit, so a small molecule at a reactor's pressure can be far slower, and a surface far faster. The rates aren't checked against measurements, and an error of 10 kJ/mol changes one 8-fold at 300 °C. The methods share their entropies, whose error can be tenfold too, and isn't in the spread.", "200 °C": {"log10_of_the_rate_per_s": {"ωB97M-V": -12.9, "PBE0-D3(BJ)": -11.6, "r²SCAN-D4": -9.9, "ωB97M(2)": -13.1, "CCSD(T)": -12.9}, "spread_across_methods_in_powers_of_ten": 3.1, "in_ωB97M-V": {"set_by": "the products' parting", "ΔH_kJ_per_mol": 285, "log10_of_the_prefactor_of_exp(−ΔH/RT)_per_s": 18.6}}, "300 °C": {"log10_of_the_rate_per_s": {"ωB97M-V": -7.3, "PBE0-D3(BJ)": -6.3, "r²SCAN-D4": -4.9, "ωB97M(2)": -7.5, "CCSD(T)": -7.4}, "spread_across_methods_in_powers_of_ten": 2.6, "in_ωB97M-V": {"set_by": "the products' parting", "ΔH_kJ_per_mol": 283, "log10_of_the_prefactor_of_exp(−ΔH/RT)_per_s": 18.5}}, "400 °C": {"log10_of_the_rate_per_s": {"ωB97M-V": -3.5, "PBE0-D3(BJ)": -2.5, "r²SCAN-D4": -1.4, "ωB97M(2)": -3.6, "CCSD(T)": -3.5}, "spread_across_methods_in_powers_of_ten": 2.2, "in_ωB97M-V": {"set_by": "the products' parting", "ΔH_kJ_per_mol": 282, "log10_of_the_prefactor_of_exp(−ΔH/RT)_per_s": 18.4}}}, "species": [{"species": "SnMe3(SiMe3)", "name": "trimethyl(trimethylsilyl)tin", "formula": "C6H18SiSn", "spin": "singlet", "starts_relaxed": {"by the learned potential": 24, "by DFT, until clearly higher": 2}, "in_PBE0-D3(BJ)": {"bonds_to_the_centre": [{"ligand": "Me", "count": 3, "distances_Å": {"Sn–C": 2.157}, "bond_order": 0.89, "relaxed_force_constant_N_per_m": 205, "ligand's_intrinsic_charge_e": -0.29}, {"ligand": "SiMe3", "count": 1, "distances_Å": {"Sn–Si": 2.577}, "bond_order": 0.89, "relaxed_force_constant_N_per_m": 132, "ligand's_intrinsic_charge_e": 0.0}], "angles_degrees": {"C–Sn–C": [107], "C–Sn–Si": [112]}, "centre's_charge_e": {"intrinsic": 0.87, "Bader": 1.21}, "dipole_moment_D": 0.76, "highest_filled_level_eV": -6.62, "orbital_gap_eV": 6.29, "zero_point_energy_kJ_per_mol": 574.7, "entropy_at_298_K_J_per_mol_K": 540, "strongest_harmonic_infrared_bands_[cm⁻¹,km/mol]": [[524, 54], [776, 229], [857, 98], [866, 135], [1268, 60]], "atoms_Å": "Sn 0.000 0.000 0.000; C 1.324 0.596 -1.595; H 0.755 0.901 -2.473; H 1.971 -0.238 -1.870; H 1.948 1.432 -1.277; C 1.234 -0.655 1.644; H 1.856 0.164 2.006; H 0.613 -1.011 2.467; H 1.883 -1.468 1.319; C -1.102 -1.719 -0.694; H -1.761 -2.092 0.090; H -0.412 -2.513 -0.978; H -1.708 -1.455 -1.562; C -0.607 3.525 0.816; Si -1.575 1.917 0.697; C -2.342 1.530 2.370; C -2.941 2.110 -0.581; H -1.265 4.349 1.106; H -0.148 3.780 -0.141; H 0.189 3.454 1.561; H -1.575 1.412 3.137; H -2.925 0.608 2.334; H -3.010 2.338 2.683; H -2.532 2.349 -1.565; H -3.525 1.192 -0.675; H -3.624 2.916 -0.296"}}, {"species": "SnMe3", "name": "trimethyltin", "formula": "C3H9Sn", "spin": "doublet", "⟨S²⟩_in_ωB97M-V": 0.752, "starts_relaxed": {"by the learned potential": 16, "by DFT, until clearly higher": 1}, "in_PBE0-D3(BJ)": {"bonds_to_the_centre": [{"ligand": "Me", "count": 3, "distances_Å": {"Sn–C": 2.164}, "bond_order": 0.91, "relaxed_force_constant_N_per_m": 194, "ligand's_intrinsic_charge_e": -0.28}], "angles_degrees": {"C–Sn–C": [108]}, "centre's_charge_e": {"intrinsic": 0.84, "Bader": 1.14}, "centre's_intrinsic_spin_population": 0.81, "dipole_moment_D": 0.38, "highest_filled_level_eV": -5.3, "orbital_gap_eV": 2.93, "zero_point_energy_kJ_per_mol": 280.2, "entropy_at_298_K_J_per_mol_K": 373, "strongest_harmonic_infrared_bands_[cm⁻¹,km/mol]": [[513, 70], [776, 134], [3052, 39], [3145, 23], [3166, 16]], "atoms_Å": "Sn 0.000 0.000 0.000; C 1.465 -0.328 1.559; H 2.473 -0.183 1.174; H 1.284 0.391 2.361; H 1.377 -1.337 1.961; C -1.965 -0.223 0.880; H -2.063 0.494 1.698; H -2.096 -1.230 1.273; H -2.740 -0.026 0.140; C 0.196 2.050 -0.667; H -0.552 2.279 -1.426; H 0.046 2.709 0.191; H 1.188 2.225 -1.080"}}, {"species": "SiMe3", "name": "trimethylsilyl radical", "formula": "C3H9Si", "smiles": "C[Si](C)C", "spin": "doublet", "⟨S²⟩_in_ωB97M-V": 0.751}], "run_times": ["search over shapes, conformers and spins, with the learned potential OrbMol-v2, 3 runs (13 to 26 atoms): 19 to 225 s each on 4 vCPUs (AMD EPYC).", "PBE0-D3(BJ) relaxations and vibrations, in the DFT code (26 atoms): 456 s on 8 vCPUs (AMD EPYC).", "single points in four functionals, with PBE0's charges and bond orders, in the DFT code (26 atoms): 240 s on 8 vCPUs (AMD EPYC).", "PBE0-D3(BJ) relaxations and vibrations, in the DFT code, 2 runs (13 atoms): 36 to 248 s each on 4 vCPUs (AMD EPYC).", "single points in four functionals, with PBE0's charges and bond orders, in the DFT code, 2 runs (13 atoms): 38 to 102 s each on 4 vCPUs (AMD EPYC).", "PBE0 single points without and with spin–orbit coupling, in the DFT code (26 atoms): 24 s on 8 vCPUs (AMD EPYC).", "CCSD(T) in a triple-zeta basis, and MP2 in a quadruple-zeta one, in the DFT code (26 atoms): 23 s on one H200.", "PBE0 single points without and with spin–orbit coupling, in the DFT code, 2 runs (13 atoms): 22 to 35 s each on 4 vCPUs (AMD EPYC).", "CCSD(T) in a triple-zeta basis, and MP2 in a quadruple-zeta one, in the DFT code, 2 runs (13 atoms): 49 to 183 s each on 16 vCPUs (AMD EPYC).", "PBE0-D3(BJ) single points of the two unrelaxed fragments, in the DFT code (13 atoms): 6 s on 8 vCPUs (AMD EPYC)."]}